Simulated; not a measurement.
{"formula": "Sr2CuO2Br2", "space_group": "I4/mmm", "property": "relaxed structure and ground state", "method": {"name": "revPBE", "program": "dft", "in_general": "The crystal is relaxed with density functional theory in a plane-wave PAW code, using revPBE, a GGA functional, with spin. DFT starts from a learned potential's guess (PET-MAD or PET-OMat) where that lies near the starting structure, and from the starting structure too where the guess goes far. A few collinear magnetic orders are tried wherever a moment survives, and the relaxation keeps the starting symmetry unless such an order lowers it. All this is at 0 K, for perfectly ordered crystals, without zero-point energy, spin–orbit coupling, a Hubbard U or long-range dispersion forces."}, "caution": "Some of these results are doubtful; see the notes after them.", "structure": {"cell": {"a": 4.026, "c": 23.61}, "sites": [["Sr", "4e", 0, 0, 0.4274], ["Cu", "2a", 0, 0, 0], ["O", "4c", 0, 0.5, 0], ["Br", "4e", 0, 0, 0.1366]], "relaxed_in": "revPBE", "starting_structure": "a calculated one from the Materials Project", "before_relaxation": {"space_group": "I4/mmm", "cell": {"a": 3.994, "c": 18.932}, "sites": [["Sr", "4e", 0, 0, 0.4101], ["Cu", "2a", 0, 0, 0], ["O", "4c", 0, 0.5, 0], ["Br", "4e", 0, 0, 0.1679]]}}, "values": {"volume_Å3_per_atom": 27.34, "density_g_per_cm3": 3.74, "formation_energy_eV_per_atom": -1.836, "band_gap_eV": 0.0, "magnetic_order": "none"}, "notes_on_the_results": {"notes": ["Relaxed Sr₂CuO₂Br₂: space group I4/mmm, 7 atoms in the primitive cell, 27.34 Å³ per atom, 3.74 g/cm³", "Neighbours: Sr has 4 O at 2.64 Å and 4 Br at 3.22 Å [SrO₄Br₄ square antiprism]. Cu has 4 O at 2.01 Å and 2 Br at 3.23 Å [CuO₄Br₂ octahedron, uneven bonds]. O has 2 Cu at 2.01 Å (180° apart) and 4 Sr at 2.64 Å. Br has 4 Sr at 3.22 Å and 1 Cu at 3.23 Å. The shortest Sr–Cu distance is 3.32 Å and Sr–Sr 3.43 Å.", "The strongest bonds, judged by their lengths, form layers, and the shortest contact between those is Br–Br at 6.06 Å.", "DFT ends in this structure from a learned potential's guess, which lay near the starting structure.", "Formation energy: −1.836 eV per atom, from fcc Sr (space group Fm-3m, ferromagnetic in revPBE, unlike the real metal), fcc Cu (space group Fm-3m), O₂ molecules and solid Br₂ (space group Cmce).", "Magnetism: no moments. Weak ones appear on a coarse mesh of k-points, but not on the finest.", "Band gap (revPBE): none, so it is a metal. The density of states at the Fermi level, averaged over about 0.1 eV, is 0.12 per eV per atom."], "on_the_method": {"caveats": ["Its layers, chains or molecules are all but unbound in this functional, so its volume probably depends on where the relaxation stopped."]}}, "run_times": {"this_calculation": ["revPBE single point, 8 runs: from 2 s (7 atoms, 100 k-points, light settings) to 12 s (14 atoms, 50 k-points, spin-polarised, light settings) on 4 vCPUs (AMD EPYC), summing to 55 s.", "revPBE single point (14 atoms, 100 k-points, spin-polarised, light settings): 11 s on 16 vCPUs (Intel Xeon).", "revPBE relaxation, 6 runs (spin-polarised): from 20 s (7 atoms, 576 k-points, 5 steps) to 3.1 min (7 atoms, 400 k-points, 28 steps) on 16 vCPUs, summing to 8.9 min.", "revPBE relaxation (7 atoms, 243 k-points, spin-polarised, 11 steps): 1.7 min on 4 vCPUs (AMD EPYC).", "revPBE single point with band energies (7 atoms, 256 k-points, bands at 106 k-points): 7 s on 4 vCPUs (AMD EPYC).", "Together these used 2.6 vCPU-hours."]}}